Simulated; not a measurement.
{"formula": "Nb5Pd4Au", "space_group": "P4/mmm", "property": "relaxed structure and formation energy", "method": {"name": "r²SCAN", "program": "dft", "known_error": "On alloys and other crystals with few anions or none in our tests, it missed measured formation enthalpies by 0.05 eV per atom and volumes by 1.5% on average. Its competing phases and elements may have used any of our builds. Put on one zero, their energies agreed within 0.13 meV per atom in nine of ten, but about one magnetic run in fifty ended in another state."}, "notes": ["A learned potential took the relaxation's first steps, and DFT finished it. No distortion of lower symmetry was looked for, except any that an order of spins or orbitals brings, so the crystal may be unstable against one.", "The values with spin–orbit coupling rest on a further run, with no atom moved. All the others leave it out.", "The hull is built from a list of measured and predicted phases of these elements, in the same method. Most of those were relaxed by a learned potential and then loosely by DFT, which in a few left the potential's cell as it was.", "In our tests the cohesive energies of 22 transition metals missed by 0.4 eV per atom on average, and a compound carries its elements' errors in proportion.", "The states at the Fermi level are averaged over about 0.1 eV.", "A label such as Nb1 counts that element's sites, in the structure's order.", "The formation energy is relative to bcc Nb, fcc Pd (ferromagnetic in r²SCAN, unlike the real metal; the moments lower that metal by about 10 meV per Pd atom) and fcc Au.", "Our list of phases has no other structure of this formula, so none was compared."], "structure": {"cell": {"a": 2.805, "c": 20.752}, "sites": [["Nb", "1a", 0, 0, 0], ["Nb", "2g", 0, 0, 0.1978], ["Nb", "2g", 0, 0, 0.395], ["Pd", "2h", 0.5, 0.5, 0.099], ["Pd", "2h", 0.5, 0.5, 0.2969], ["Au", "1d", 0.5, 0.5, 0.5]], "relaxed_in": "r²SCAN", "before_relaxation": {"source": "a calculated one from the Alexandria database", "space_group": "P4/mmm", "cell": {"a": 2.829, "c": 20.887}, "sites": [["Nb", "1a", 0, 0, 0], ["Nb", "2g", 0, 0, 0.1977], ["Nb", "2g", 0, 0, 0.3948], ["Pd", "2h", 0.5, 0.5, 0.0989], ["Pd", "2h", 0.5, 0.5, 0.2966], ["Au", "1d", 0.5, 0.5, 0.5]]}}, "values": {"formation_energy_eV_per_atom": -0.272, "energy_above_hull_meV_per_atom": 49, "cohesive_energy_eV_per_atom": 5.47, "band_gap_eV": 0.0, "states_at_fermi_level_per_eV_per_atom": 0.72, "unenhanced_sommerfeld_coefficient_mJ_per_K2_per_mol_of_atoms": 1.69, "density_g_per_cm3": 11.06, "volume_Å3_per_atom": 16.33, "magnetic_order": "none", "formation_energy_with_spin_orbit_eV_per_atom": -0.28, "band_gap_with_spin_orbit_eV": 0.0, "states_at_fermi_level_with_spin_orbit_per_eV_per_atom": 0.72, "dimensions_of_bonding": 3, "is_polar": false, "nearest_neighbours_Å": {"Au–Au": 2.81, "Nb–Nb": 2.81, "Pd–Pd": 2.81}, "neighbours": {"Nb1": "4 Nb at 2.81 Å and 8 Pd at 2.86 Å [cuboctahedron]", "Nb2": "4 Nb at 2.81 Å and 8 Pd (4 at 2.85 and 4 at 2.86 Å) [cuboctahedron]", "Nb3": "4 Nb at 2.81 Å, 4 Pd at 2.84 Å and 4 Au at 2.95 Å [cuboctahedron]", "Pd1": "4 Pd at 2.81 Å and 8 Nb (4 at 2.85 and 4 at 2.86 Å) [cuboctahedron]", "Pd2": "4 Pd at 2.81 Å and 8 Nb (4 at 2.84 and 4 at 2.86 Å) [cuboctahedron]", "Au": "4 Au at 2.81 Å and 8 Nb at 2.95 Å [cuboctahedron]"}, "lowest_mixture_of_other_formulas": [{"formula": "Nb3PdAu", "space_group": "I4mm", "share_of_atoms": 0.5, "formation_energy_eV_per_atom": -0.244, "structure_is_by_analogy": true}, {"formula": "NbPd2", "space_group": "Immm", "share_of_atoms": 0.4, "formation_energy_eV_per_atom": -0.436, "structure_is_from": "the Materials Project"}, {"formula": "Nb2Pd", "space_group": "Fmmm", "share_of_atoms": 0.1, "formation_energy_eV_per_atom": -0.244, "structure_is_from": "the Materials Project"}], "energy_above_that_mixture_meV_per_atom": 49}, "notes_on_the_results": {"notes": ["No lower state came from starting with parallel or opposed spins."]}, "run_times": {"relaxation_and_ground_state": ["The learned potential PET-MAD, first guess at the structure, which DFT may not use (10 atoms): 13 s on 4 vCPUs (AMD EPYC).", "r²SCAN single point, 20 runs: from 8 s (10 atoms, 196 k-points, light settings) to 49 s (20 atoms, 98 k-points, spin-polarised, light settings) on 4 vCPUs (AMD EPYC), summing to 5.8 min.", "r²SCAN single point (20 atoms, 121 k-points, spin-polarised, light settings): 12 s on 16 vCPUs (AMD EPYC).", "r²SCAN relaxation (10 atoms, 242 k-points, 4 steps): 23 s on 4 vCPUs (AMD EPYC).", "r²SCAN relaxation (10 atoms, 676 k-points, 4 steps): 13 s on 16 vCPUs (AMD EPYC).", "r²SCAN single point with band energies (10 atoms, 288 k-points, bands at 155 k-points): 13 s on 16 vCPUs (AMD EPYC).", "r²SCAN single point with density of states (10 atoms, 100 k-points, 800-point k-mesh for the density of states): 18 s on 4 vCPUs (AMD EPYC).", "r²SCAN+SOC single point with density of states (10 atoms, 100 k-points, 800-point k-mesh for the density of states): 23 s on 16 vCPUs (AMD EPYC).", "Together these used 43 vCPU-minutes."]}}